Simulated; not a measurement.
{"formula": "CdGa4P4S", "space_group": "R3m", "property": "point defect", "of": {"defect": "Mg on Ga's site", "site": ["Ga", "3a", 0, 0, 0.5947]}, "method": {"name": "HSE06 supercell at one k-point, with the atoms held where r²SCAN left them after a search in PBEsol, and corrected for its size", "program": "VASP 6.6.1, with our DFT code for the band gap and the permittivities, and pydefect 0.10.1 for the correction", "known_error": "Only two deep acceptors' levels were checked, which were 0.06 and 0.13 eV deeper than measured."}, "notes": ["Only the nearest neighbours are listed, so longer bonds may be left out.", "A shallow level's depth isn't the hybrid's own, since the model takes its mass and permittivity from the study in r²SCAN.", "The remaining notes are on the crystal's structure and ground state.", "The gap in r²SCAN is typically 20 to 30% too narrow, by our tests."], "caution": "Some of these results are doubtful; see the notes after them.", "values": {"host_band_gap_eV": 2.36, "stable_charges": [0, -1], "transition_levels": [{"charges": "0/-1", "above_valence_band_eV": 0.06, "below_conduction_band_eV": 2.3, "kind": "shallow acceptor"}]}, "structure": {"cell": {"a": 3.885, "c": 48.454}, "sites": [["Cd", "3a", 0, 0, 0], ["Ga", "3a", 0, 0, 0.1969], ["Ga", "3a", 0, 0, 0.4007], ["Ga", "3a", 0, 0, 0.5947], ["Ga", "3a", 0, 0, 0.7988], ["P", "3a", 0, 0, 0.0516], ["P", "3a", 0, 0, 0.2459], ["P", "3a", 0, 0, 0.4497], ["P", "3a", 0, 0, 0.8478], ["S", "3a", 0, 0, 0.6421]], "relaxed_in": "r²SCAN", "starting_structure": "a calculated one, made by putting other elements into a structure from the Materials Project or the Crystallography Open Database and relaxing it with the learned potential PET-OMat"}, "ground_state": {"method": "r²SCAN", "program": "our DFT code", "energy_above_hull_meV_per_atom": 21, "magnetic_order": "none"}, "notes_on_the_results": {"notes": ["Charges from +1 to −1 were calculated, in a supercell of 70 atoms whose images lie 10.3 Å apart. There, at one mean-value k-point, away from Γ, VASP relaxed twelve defect structures with PBEsol, and then, with r²SCAN, the best at each charge that the defect held. A relaxation stops, often at its first step in the second functional, once it is predicted to gain under 4 meV more in the first or 8 meV in the second, and that gain is counted. One that runs out of steps may have up to 50 meV left. The size correction (after Kumagai and Oba) uses a static permittivity of 11.1 to 11.2 by axis. Of three sites it is on the one that is lowest at a charge of −1, by 0.38 and 0.67 eV in PBEsol. Its other charges were started only there, and on another site its levels may differ. Of the four sites that Ga has, only three were calculated.", "VASP then ran HSE06 on two of the defect's structures and on the perfect cell, with the atoms held. Those are the states that were stable in r²SCAN or might become so, and the hybrid hasn't tested any other charge. The valence-band top is the perfect cell's highest level, moved by r²SCAN's step from its k-point to the true top, and the gap of 2.4 eV is HSE06's by our DFT code.", "As the Fermi level rises through the gap, the defect's charge goes from 0 to −1. (0/−1) is shallow: no deeper state of its hole was found, and a hydrogen-like model with a calculated band mass of 0.54 free-electron masses binds it by roughly 0.059 eV. No positive state was found to be stable in the gap.", "Counting from the valence-band top, the study from r²SCAN's energies, in the same gap, has (0/−1) shallow, about 0.059 eV from the valence-band top by a hydrogen-like model.", "At a charge of −1, it has 1 S at 2.35 Å and 3 P at 2.47 Å, where Ga had 1 S at 2.30 Å and 3 P at 2.36 Å.", "In HSE06 some of the charge is in a band at a charge of 0, so that state is left out.", "These further numbers aren't settled. A state at a charge of 0 isn't counted, since some of the charge is in a band. If it is counted, then by HSE06's own states, at 0 and −1, (0/−1) lies 0.06 eV above the valence-band top. The energy of so spread a hole depends on the cell. At its one k-point, the perfect crystal's highest filled level lies 0.19 eV below the valence-band top, and the hole gains up to 0.09 eV by exchange with itself."]}, "run_times": {"this_property": ["Our DFT code, r²SCAN single point (10 atoms, 49 k-points): 6 s on 4 vCPUs (Intel Xeon Platinum 8375C).", "Our DFT code, HSE06 single point with band energies (10 atoms, 49 k-points, bands at 1 k-point): 39 s on 16 vCPUs (AMD EPYC).", "Our DFT code, r²SCAN single point with band energies (10 atoms, 121 k-points, bands at 4 k-points): 23 s on 4 vCPUs (Intel Xeon Platinum 8259CL).", "Our DFT code, r²SCAN DFPT Γ-point phonons, permittivity and Born charges with their ground state (10 atoms, 100 k-points, 675-point k-mesh for the density and further k-points of its own for the field's response): 76 s on 16 vCPUs (Intel Xeon).", "pydefect, finite-size charge corrections, 13 runs: 2 to 3 s each on 4 vCPUs (AMD EPYC), summing to 37 s.", "Its runs, timed or not, include those on the perfect crystal, and the semilocal search for the defect's structures."]}}